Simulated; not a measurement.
{"formula": "MnFeTi2O6", "space_group": "P1", "property": "refractive index and optical absorption", "method": {"name": "r²SCAN+U by independent particles, moved to HSE06's gap, without excitons, local fields, phonons or spin–orbit coupling", "program": "dft", "known_error": "We have no test on magnets, and in our tests on 54 other crystals with direct gaps over 1.2 eV, it missed the refractive index measured below the gap by 3% on average."}, "notes": ["In a magnet one shift for all transitions is crude, and those within an ion's own shell, which colour many such crystals, are missing.", "The onsets share the error of HSE06's gap. In our tests on 44 magnetic insulators of 3d metals, HSE06 missed the measured gap, mostly an edge of absorption, by 0.7 eV on average, and was usually too wide.", "The remaining notes are on the crystal's structure and ground state.", "In our tests on oxides, the gap in r²SCAN with a U missed measured ones by 0.5 eV on average, and was about as often too wide as too narrow.", "r²SCAN+U can choose the wrong magnetic order, or give one to a crystal that really has none."], "values": {"refractive_index_at_long_wavelengths": 2.31, "electronic_permittivity": 5.31, "refractive_index_at_589_nm": 2.45, "refractive_index_at_589_nm_by_polarisation": {"nearly perpendicular to the ab plane": 2.35, "at 29° from b": 2.49, "at 3° from a": 2.5}, "birefringence_at_long_wavelengths": 0.138, "birefringence_at_589_nm": 0.151, "abbe_number": null, "onset_of_direct_absorption_at_1_per_μm_eV": 2.67, "onset_above_band_gap_eV": 0.03, "onset_of_direct_absorption_at_10_per_μm_eV": 3.22, "direct_absorption_at_589_nm_per_μm": 0, "efficiency_of_an_ideal_solar_cell_0.5_μm_thick_by_direct_absorption_percent": 9.1}, "structure": {"cell": {"a": 5.11, "b": 5.113, "c": 5.552, "alpha": 91.16, "beta": 116.32, "gamma": 119.55}, "sites": [["Mn", "1a", 0, 0, 0], ["Fe", "1a", 0.4273, 0.7106, 0.1435], ["Ti", "1a", 0.0097, 0.5025, 0.5165], ["Ti", "1a", 0.4249, 0.2094, 0.6349], ["O", "1a", 0.214, 0.791, 0.3441], ["O", "1a", 0.2372, 0.9198, 0.8095], ["O", "1a", 0.4953, 0.5729, 0.8197], ["O", "1a", 0.5533, 0.4065, 0.3481], ["O", "1a", 0.8862, 0.3108, 0.8079], ["O", "1a", 0.9439, 0.1364, 0.3465]], "relaxed_in": "r²SCAN+U (U = 1.7 eV on Mn, 2.5 eV on Fe and 1.4 eV on Ti)", "starting_structure": "a calculated one from the Materials Project"}, "ground_state": {"method": "r²SCAN+U", "program": "dft", "energy_above_hull_meV_per_atom": 0, "magnetic_order": "antiferromagnetic"}, "notes_on_the_results": {"notes": ["Every transition is moved up by 0.53 eV, which makes the least direct gap 2.66 eV, as in HSE06. The band gap in HSE06 is 2.64 eV, and without phonons nothing is absorbed between the two.", "The transition across r²SCAN+U's least direct gap is weak: its Kane energy 2|p|²/m is 0.03 eV, as a mean over polarisations. No transition at that point up to 3.0 eV higher has a mean Kane energy of 1 eV.", "The polarisations' onsets lie close together: their spread, from where one reaches 1 per μm to where all do, is 0.05 eV.", "Up to 10 eV, the mean ε₂, smoothed, has peaks of 3.6 at 4.1 eV, 3.7 at 4.8 eV, 5.8 at 6.1 eV and 6.6 at 8.3 eV.", "The mean index rises by 0.1657 from 656 to 486 nm, for an Abbe number of 8.7, which doesn't count, since the crystal absorbs at or near those wavelengths.", "Sunlight (AM1.5G) offers 4.6 mA/cm² above the band gap of 2.64 eV, of which a film 500 nm thick on a mirror, with no reflection at its front, absorbs 4.2. With only the radiative loss of a perfect absorber with that gap, a film's efficiency would be 9.1%."]}, "run_times": {"this_property": ["HSE06 single point with band energies (20 atoms, 32 k-points, bands at 3 k-points, spin-polarised): 8.2 min on 16 vCPUs (AMD EPYC).", "r²SCAN+U single point with independent-particle optics, 2 runs (20 atoms, 192 k-points, spin-polarised): 4.3 min (1 k-point for the optics, 67 empty bands) and 42 min (92 empty bands) on 16 vCPUs (Intel Xeon).", "Together these used 15 vCPU-hours."]}}